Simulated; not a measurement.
{"formula": "Ba3Zn5", "space_group": "P6_3/mmc", "property": "plasma frequency and Fermi velocity", "method": {"name": "r²SCAN", "program": "The DFT code and BoltzTraP2 26.3.1", "known_error": "In our tests on 28 metals, its plasma frequencies missed the measured ones by 13% in the median and were mostly too high, most of all in the magnets Fe and FeSn, at 1.7 and 2.6 times the measured."}, "notes": ["BoltzTraP2 interpolated the bands from 728 irreducible k-points. The sums over the Fermi surface are at 300 K, without spin–orbit coupling. The plasma frequency is Drude's, unscreened. All electrons are taken to have one mean free path λ, which isn't calculated. Correlations that make electrons heavier are left out."], "values": {"plasma_frequency_eV": 3.09, "rms_fermi_velocity_1e5_m_per_s": 3.76, "resistivity_times_mean_free_path_1e-16_ohm_m2": 20.9, "lowest_plasma_frequency_eV": 1.75, "highest_plasma_frequency_eV": 3.58, "resistivity_times_mean_free_path_along_best_axis_1e-16_ohm_m2": 15.8, "resistivity_times_mean_free_path_along_worst_axis_1e-16_ohm_m2": 57.4}, "structure": {"cell": {"a": 6.108, "c": 13.685}, "sites": [["Ba", "2a", 0, 0, 0], ["Ba", "4f", "1/3", "2/3", 0.1187], ["Zn", "4f", "1/3", "2/3", 0.6369], ["Zn", "6h", 0.8604, 0.7208, 0.25]], "relaxed_in": "r²SCAN", "starting_structure": "a calculated one, made by putting other elements into a structure from the Materials Project or the Crystallography Open Database and relaxing it with the learned potential PET-OMat"}, "ground_state": {"method": "r²SCAN", "program": "dft", "energy_above_hull_meV_per_atom": 10, "magnetic_order": "none"}, "notes_on_the_results": {"notes": ["The plasma frequency is 3.58 eV in the ab plane and 1.75 along c, with a root mean square of 3.09. On their own k-mesh, these sums have 0.71 states per eV and atom at the Fermi level.", "The resistivity times λ is 15.8 × 10⁻¹⁶ Ω m² in the ab plane and 57.4 along c, with a harmonic mean of 20.9."]}, "run_times": {"this_property": ["r²SCAN single point with band energies, 9 runs (16 atoms, 147 k-points): from 10 s (bands at 30 k-points) to 47 s (bands at 728 k-points) on 16 vCPUs (AMD EPYC), summing to 4.5 min.", "BoltzTraP2, band interpolation and Boltzmann transport, 5 runs (16 atoms): from 3 s (11 bands, 30 irreducible k-points) to 9 s (11 bands, 728 irreducible k-points) on 4 vCPUs (AMD EPYC), summing to 22 s.", "Together these used 74 vCPU-minutes."]}}